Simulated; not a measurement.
{"formula": "Pd8ZnP2", "space_group": "C2/m", "property": "Bader charges", "method": {"name": "r²SCAN, with Bader's analysis of the density", "program": "our DFT code", "known_error": "In our tests on over 100 crystals, our DFT code's and VASP's mean charges of an element differed by 0.01 e in the median, and by about 0.3 e at most, in perchlorates, where our DFT code's match a calculation with all the electrons."}, "notes": ["A Bader charge is not an oxidation state: in a salt it's usually smaller, and in an alloy it also counts how the atoms share the space.", "Our own script averages the atoms' charges, and gives any maximum of the density on a bond between two like atoms of a non-metal or metalloid to those atoms.", "Electrons between the atoms, as in an electride, count as an atom's unless the density has a maximum there."], "values": {"mean_charges_e": {"Pd": -0.09, "Zn": 0.51, "P": 0.1}, "mean_basin_volumes_Å3": {"Pd": 15.8, "Zn": 12.1, "P": 11.8}}, "structure": {"cell": {"a": 7.265, "b": 10.614, "c": 4.358, "beta": 105.1}, "sites": [["Pd", "4g", 0, 0.243, 0], ["Pd", "4i", 0.3772, 0, 0.1856], ["Pd", "8j", 0.1954, 0.129, 0.59], ["Zn", "2a", 0, 0, 0], ["P", "4h", 0, 0.3219, 0.5]], "relaxed_in": "r²SCAN", "starting_structure": "a calculated one from the Alexandria database"}, "ground_state": {"method": "r²SCAN", "program": "our DFT code", "energy_above_hull_meV_per_atom": 29, "magnetic_order": "none"}, "run_times": {"this_property": ["Our DFT code, r²SCAN single point with Bader charges (11 atoms, 588 k-points): 21 s on 16 vCPUs (AMD EPYC)."]}}